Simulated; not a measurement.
{"formula": "SiB6", "space_group": "Pm-3m", "property": "relaxed structure and ground state", "method": {"name": "r²SCAN0", "program": "dft", "in_general": "The crystal is relaxed with density functional theory in a plane-wave PAW code, using r²SCAN0, a hybrid of r²SCAN with a quarter of exact exchange, with spin. DFT starts from a learned potential's guess (PET-MAD or PET-OMat) where that lies near the starting structure, and from the starting structure too where the guess goes far. A few collinear magnetic orders are tried wherever a moment survives, and the relaxation keeps the starting symmetry unless such an order lowers it. All this is at 0 K, for perfectly ordered crystals, without zero-point energy, spin–orbit coupling, a Hubbard U or long-range dispersion forces. Here r²SCAN relaxes each crystal first and searches its magnetic orders. r²SCAN0 then relaxes it again on a coarser k-mesh, and its energy is corrected to the usual mesh by the change that r²SCAN shows between the two. In HSE06, where we tested it, that leaves an error of about 2 meV per atom in an insulator, and up to 20 in a metal. Where both functionals give a crystal no moments and a gap of over 0.15 eV, and r²SCAN shows that the coarser mesh displaces its structure, that is corrected in the same way."}, "caution": "Some of these results are doubtful; see the notes after them.", "structure": {"cell": {"a": 4.112}, "sites": [["Si", "1a", 0, 0, 0], ["B", "6f", 0.2008, 0.5, 0.5]], "relaxed_in": "r²SCAN0", "starting_structure": "a calculated one from the Materials Project", "before_relaxation": {"space_group": "Pm-3m", "cell": {"a": 4.134}, "sites": [["Si", "1a", 0, 0, 0], ["B", "6f", 0.2, 0.5, 0.5]]}}, "values": {"volume_Å3_per_atom": 9.93, "density_g_per_cm3": 2.22, "formation_energy_eV_per_atom": 0.533, "band_gap_eV": 1.16, "least_direct_gap_eV": 1.8, "magnetic_order": "none"}, "notes_on_the_results": {"notes": ["Relaxed SiB₆: space group Pm-3m, 7 atoms in the primitive cell, 9.93 Å³ per atom, 2.22 g/cm³", "Neighbours: Si has 24 B at 3.02 Å. B has 5 B (1 at 1.65 and 4 at 1.74 Å).", "Formation energy: 0.533 eV per atom, from Si (space group Fd-3m) and α-rhombohedral B (space group R-3m).", "Magnetism: no moments.", "r²SCAN had relaxed the crystal to 10.06 Å³ per atom.", "Band gap (r²SCAN0): 1.16 eV, indirect, from X to M. The least direct gap is 1.80 eV, at X. On this structure r²SCAN's gap is 0.15 eV, and its least direct gap is 0.83 eV."], "on_the_method": {"caveats": ["This cubic structure comes from an early report, and calculations find it mechanically unstable. Real SiB₆ is a far larger, disordered orthorhombic crystal."]}}, "run_times": {"this_calculation": ["The learned potential PET-MAD, first guess at the structure, which DFT may not use (7 atoms): 17 s on 4 vCPUs (AMD EPYC).", "r²SCAN single point, 5 runs (7 atoms): from 4 s (256 k-points, light settings) to 5 s (108 k-points) on 4 vCPUs (Intel Xeon), summing to 24 s.", "r²SCAN relaxation, 2 runs (7 atoms): 4 s (9×9×9 k-mesh, 2 steps) and 5 s (256 k-points, 6 steps) on 4 vCPUs (Intel Xeon).", "r²SCAN0 relaxation (7 atoms, 108 k-points, 6 steps): 30 s on 16 vCPUs (Intel Xeon).", "r²SCAN single point with band energies, 3 runs (7 atoms, 500 k-points): from 4 s (bands at 22 k-points) to 6 s (bands at 80 k-points) on 4 vCPUs (Intel Xeon), summing to 14 s.", "r²SCAN0 single point (7 atoms, 256 k-points): 6 s on 16 vCPUs (Intel Xeon).", "Together these used 14 vCPU-minutes."]}}